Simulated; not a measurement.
{"formula": "CaIn", "space_group": "I4/mmm", "property": "surface energy and work function", "of": {"face": "(0 0 1)", "termination": "half a plane of Ca, with Ca at 0.35 Å beneath it as cut"}, "method": {"name": "r²SCAN on a slab", "program": "dft", "known_error": "In our r²SCAN tests, work functions were 0.2 eV too low on average and up to 0.7 (37 faces of 16 crystals), and five elements' mean surface energies within 21% of measurement; compounds' are untested."}, "notes": ["The surface stress is rough: in our test on one face of a metal, it went from 0.8 to 1.9 N/m with the mesh and the thickness.", "The cut leaves half of one plane on each side, and a face that ends in a whole plane can have very different values.", "The cut breaks 29.5 Ca–In (3.33 to 3.35 Å) and 7.4 Ca–Ca (3.70 Å) bonds per nm², for the two new faces together.", "The slab is bare and stoichiometric. A learned potential (PET-OMat) chose its cut and starting positions, from which r²SCAN relaxed it. A reconstruction may have been missed, and no other thickness was tried."], "values": {"surface_energy_J_per_m2": 0.94, "work_function_eV": 2.66, "tensile_surface_stress_averaged_over_directions_N_per_m": 0.3, "outer_atoms_move_out_from_slab_middle_A": {"Ca": -0.27}}, "structure": {"cell": {"a": 7.361, "c": 8.34}, "sites": [["Ca", "4d", 0, 0.5, 0.25], ["Ca", "4e", 0, 0, 0.2078], ["In", "8h", 0.2822, 0.2822, 0]], "relaxed_in": "r²SCAN", "starting_structure": "a calculated one from the Materials Project", "slab": {"atoms": 48, "thickness_A": 12.5, "surface_cell": {"a": 7.36, "b": 14.72, "gamma": 90.0}}}, "ground_state": {"method": "r²SCAN", "program": "dft", "energy_above_hull_meV_per_atom": 0, "magnetic_order": "none"}, "notes_on_the_results": {"notes": ["Another cut of this face gives 0.96 J/m², as the mean of its two sides.", "Another cut of this face gives 0.95 J/m², as the mean of its two sides."]}, "run_times": {"this_property": ["The learned potential PET-OMat, first guess at the structure, which DFT may not use (8 atoms): 9 s on 4 vCPUs (AMD EPYC).", "The learned potential PET-OMat, screening and relaxations of candidate slabs, 3 runs (at most 112 atoms): from 28 s (1 face) to 2.4 min (12 faces) on 16 vCPUs, summing to 3.4 min.", "r²SCAN relaxation in a fixed cell, 6 runs (cell with vacuum): from 22 s (24 atoms, 25 k-points, 4 steps) to 55 s (48 atoms, 15 k-points, 4 steps) on 16 vCPUs (AMD EPYC), summing to 3.2 min.", "r²SCAN single point, 7 runs: from 25 s (24 atoms, 64 k-points, cell with vacuum) to 80 s (48 atoms, 32 k-points, cell with vacuum) on 16 vCPUs, summing to 4.4 min.", "r²SCAN single point, 3 runs (8 atoms): from 14 s (1,024 k-points) to 32 s (972 k-points) on 4 vCPUs (AMD EPYC), summing to 77 s.", "Together these used 3.0 vCPU-hours.", "These runs were for 6 cuts of its faces together."]}}